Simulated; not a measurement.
{"formula": "Ca5Al2P6", "space_group": "Pbam", "property": "self-trapping of a carrier as a small polaron", "of": {"carrier": "hole"}, "method": {"name": "r²SCAN supercell at one k-point, searched from several distortions in PBEsol, with the carrier's self-interaction avoided by taking its energy from an orbital of the distorted, neutral cell and its forces from a run with a twentieth of it, and corrected for the cell's size", "program": "VASP 6.6.1, with our DFT code for the permittivities, and pydefect 0.10.1 for the correction", "known_error": "In 34 cases in oxides and halides, of which only three were free holes, it agreed with measurement on whether a carrier traps itself."}, "structure": {"cell": {"a": 11.111, "b": 12.765, "c": 4.026}, "sites": [["Ca", "2a", 0, 0, 0], ["Ca", "4g", 0.0891, 0.2536, 0], ["Ca", "4g", 0.1782, 0.5101, 0], ["Al", "4h", 0.1707, 0.7115, 0.5], ["P", "4g", 0.1592, 0.8134, 0], ["P", "4h", 0.0139, 0.4121, 0.5], ["P", "4h", 0.1594, 0.1008, 0.5]], "relaxed_in": "r²SCAN", "starting_structure": "a calculated one from the Alexandria database"}, "values": {"trapping_energy_eV": 0.0}, "ground_state": {"method": "r²SCAN", "program": "our DFT code", "energy_above_hull_meV_per_atom": 12, "magnetic_order": "none"}, "notes_on_the_results": {"notes": ["The supercell has 78 atoms, and its images lie 11.1 Å apart. In that cell, at one mean-value k-point, away from Γ, VASP relaxed five starting distortions with PBEsol, and then with r²SCAN the lowest that stayed localised and the likeliest that didn't. In r²SCAN, at that k-point, the undistorted cell's highest filled orbital is 81% on P and 19% on Ca, counting only what lies within spheres about the atoms. The hole's level is the energy of the highest filled orbital of the distorted, neutral cell.", "A localised hole is only metastable, and costs 0.02 eV more than a free one at the valence-band top. So the trapping energy is given as 0, though that cost is within this method's error. Its level lies 0.19 eV above that edge, and the distortion costs 0.21 eV.", "12% of its orbital is on one P, with 59% in all on five more P, up to 4.6 Å away. The first P's bond to P, of 2.26 Å, shortens by 0.04 Å, its bond to Al, of 2.58 Å, lengthens by 0.03 Å, and its 6 bonds to Ca, of 2.98 to 3.10 Å, lengthen by 0.03 Å.", "These energies already include pydefect's correction for the cell's small size, mostly for the ions' polarisation beyond it. It lowers the hole's energy by 0.08 eV and deepens its level by 0.17 eV, but those parts depend on the supercell, and only the totals belong to the crystal. The correction uses a high-frequency permittivity of 8.0 to 8.7 by axis, and a static permittivity of 14.8 to 16.6 by axis.", "A starting distortion around a single atom was calculated for P and Ca, and for no other element. A lower state may have been missed, since the starting structures covered one of the three sites of P.", "The remaining notes are on the crystal's structure and ground state.", "At its size, the gap in r²SCAN is typically 20 to 40% too narrow, by our tests, and can be under half the real one."]}, "run_times": {"this_property": ["Our DFT code, r²SCAN single point (26 atoms, 20 k-points): 8 s on 4 vCPUs (AMD EPYC).", "Our DFT code, r²SCAN DFPT Γ-point phonons, permittivity and Born charges with their ground state (26 atoms, 48 k-points, 144-point k-mesh for the density and further k-points of its own for the field's response): 5.3 min on 16 vCPUs (AMD EPYC).", "pydefect, finite-size charge corrections, 6 runs: 2 to 6 s each on 4 vCPUs (AMD EPYC), summing to 19 s."]}}